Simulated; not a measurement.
{"formula": "Ge", "space_group": "Fd-3m", "property": "Raman spectrum", "method": {"name": "harmonic modes at Γ, from force constants, Born charges and Raman tensors by perturbation theory in r²SCAN, with Placzek's formula for a powder's areas at 532 nm and 300 K, off resonance", "program": "The DFT code, with our own scripts for the modes, their symmetries and their areas", "known_error": "In our tests on 40 insulators, half of 110 measured Raman lines were met within 1.4%, and nine in ten within 7%; the line of largest area was the one that is measured strongest in 8 of 10 crystals (whose spectra we took from memory), and no efficiency was set against a measured one."}, "notes": ["Strongest means of largest area. Widths aren't calculated, and a narrow line may stand taller.", "Only a few kinds of bond are examined in naming a mode's motion, so it may also stretch others."], "caution": "Some of these results are doubtful; see the notes after them.", "structure": {"origin_choice": 2, "cell": {"a": 15.249}, "sites": [["Ge", "8a", 0.125, 0.125, 0.125], ["Ge", "32e", 0.2169, 0.2169, 0.2169], ["Ge", "96g", 0.0674, 0.0674, 0.3704]], "relaxed_in": "r²SCAN", "starting_structure": "a calculated one from the Materials Project"}, "values": {"lines_allowed_by_symmetry": 15, "strongest_line_cm-1": 78, "strongest_line_percent_of_area": 26, "strongest_line_efficiency_1e-9_per_cm_per_sr": 750, "total_efficiency_1e-9_per_cm_per_sr": 2800, "lines": [{"frequency_cm-1": 70, "symmetry": "T2g", "area_percent_of_strongest": 30}, {"frequency_cm-1": 78, "symmetry": "Eg", "area_percent_of_strongest": 100}, {"frequency_cm-1": 100, "symmetry": "T2g", "area_percent_of_strongest": 8}, {"frequency_cm-1": 159, "symmetry": "T2g", "area_percent_of_strongest": 49}, {"frequency_cm-1": 187, "symmetry": "A1g", "area_percent_of_strongest": 34}, {"frequency_cm-1": 191, "symmetry": "T2g", "area_percent_of_strongest": 7}, {"frequency_cm-1": 208, "symmetry": "Eg", "area_percent_of_strongest": 21}, {"frequency_cm-1": 230, "symmetry": "A1g", "area_percent_of_strongest": 4, "kinetic_energy_and_motion": "stretches Ge–Ge"}, {"frequency_cm-1": 233, "symmetry": "T2g", "area_percent_of_strongest": 11, "kinetic_energy_and_motion": "stretches Ge–Ge"}, {"frequency_cm-1": 268, "symmetry": "A1g", "area_percent_of_strongest": 93, "kinetic_energy_and_motion": "stretches Ge–Ge"}, {"frequency_cm-1": 273, "symmetry": "Eg", "area_percent_of_strongest": 7, "kinetic_energy_and_motion": "stretches Ge–Ge"}, {"frequency_cm-1": 275, "symmetry": "T2g", "area_percent_of_strongest": 3, "kinetic_energy_and_motion": "stretches Ge–Ge"}, {"frequency_cm-1": 278, "symmetry": "T2g", "area_percent_of_strongest": "<1", "kinetic_energy_and_motion": "stretches Ge–Ge"}, {"frequency_cm-1": 284, "symmetry": "Eg", "area_percent_of_strongest": 5, "kinetic_energy_and_motion": "stretches Ge–Ge"}, {"frequency_cm-1": 287, "symmetry": "T2g", "area_percent_of_strongest": 8, "kinetic_energy_and_motion": "stretches Ge–Ge"}], "optical_modes_by_where_symmetry_allows_them": {"Raman": "3A1g + 4Eg + 8T2g", "infrared": "7T1u", "neither Raman nor infrared": "A1u + A2g + 3A2u + 4Eu + 5T1g + 5T2u"}, "mean_electronic_permittivity": 11.57}, "measured": ["Measured on Ge (cubic, Fd-3m): electronic permittivity 16."], "ground_state": {"method": "r²SCAN", "program": "dft", "energy_above_hull_meV_per_atom": 45, "magnetic_order": "none"}, "notes_on_the_results": {"notes": ["The line at 268 cm⁻¹ is 93% as strong as the strongest, so a small error could make them change places.", "For the three strongest lines, the sites with at least 15% of the kinetic energy are: Ge3 (67%) and Ge2 (33%) in the Eg line at 78 cm⁻¹; Ge3 (95%) in the A1g line at 268 cm⁻¹; Ge3 (77%) and Ge2 (23%) in the T2g line at 159 cm⁻¹. An element's sites are numbered in the structure's order.", "With a least direct gap of only 1.06 eV in r²SCAN, the Raman strengths are rough, and in our test a gap of 1.2 eV gave ZnO the wrong strongest line. They grow fast as a gap narrows, so any error in the gap shows in them, and a laser of 2.33 eV that is near the real gap, or above it, gives other strengths, by resonance.", "A separate calculation of its harmonic spectrum, by frozen waves, found no imaginary mode at its own wavevectors.", "The remaining notes are on the crystal's structure and ground state.", "Another structure of this formula, a measured one (COD 9011999) in space group Fd-3m too but with its atoms arranged differently, lies 44 meV per atom below the crystal.", "At its size, the gap in r²SCAN is typically 20 to 40% too narrow, by our tests, and can be under half the real one."]}, "run_times": {"this_property": ["r²SCAN DFPT Γ-point phonons, permittivity and Born charges with their ground state (34 atoms, 3×3×3 k-mesh, 4×4×4 k-mesh for the density and further k-points of its own for the field's response): 4.8 min on 16 vCPUs (AMD EPYC).", "r²SCAN DFPT Raman tensors and χ⁽²⁾ with their ground state (34 atoms, 3×3×3 k-mesh, 5×5×5 k-mesh for the density and further k-points of its own for the field's response): 26 min on 16 vCPUs (AMD EPYC).", "Together these used 8.1 vCPU-hours."]}}